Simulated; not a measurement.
{"formula": "Gd2AgSi3", "space_group": "Imm2", "property": "relaxed structure and formation energy", "method": {"name": "r²SCAN", "program": "dft", "known_error": "On alloys and other crystals with few anions or none in our tests, it missed measured formation enthalpies by 0.05 eV per atom and volumes by 1.5% on average. Its competing phases and elements may have used any of our builds. Put on one zero, their energies agreed within 0.13 meV per atom in nine of ten, but about one magnetic run in fifty ended in another state."}, "notes": ["A learned potential took the relaxation's first steps, and DFT finished it. No distortion of lower symmetry was looked for, except any that an order of spins or orbitals brings, so the crystal may be unstable against one.", "The hull is built from a list of measured and predicted phases of these elements, in the same method. Most of those were relaxed by a learned potential and then loosely by DFT, which in a few left the potential's cell as it was.", "In our tests the cohesive energies of 22 transition metals missed by 0.4 eV per atom on average, and a compound carries its elements' errors in proportion.", "The states at the Fermi level are averaged over about 0.1 eV.", "A label such as Gd1 counts that element's sites, in the structure's order.", "The formation energy is relative to ferromagnetic hcp Gd, fcc Ag and diamond Si.", "Our list of phases has no other structure of this formula, so none was compared.", "r²SCAN can choose the wrong magnetic order in a metal."], "structure": {"cell": {"a": 4, "b": 4.237, "c": 14.332}, "sites": [["Gd", "2a", 0, 0, 0], ["Gd", "2b", 0, 0.5, 0.2672], ["Ag", "2a", 0, 0, 0.5953], ["Si", "2a", 0, 0, 0.4264], ["Si", "2b", 0, 0.5, 0.678], ["Si", "2b", 0, 0.5, 0.8391]], "relaxed_in": "r²SCAN", "before_relaxation": {"source": "a calculated one, made by putting other elements into a structure from the Materials Project or the Crystallography Open Database and relaxing it with the learned potential PET-OMat", "space_group": "Imm2", "cell": {"a": 4.015, "b": 4.249, "c": 14.419}, "sites": [["Gd", "2a", 0, 0, 0], ["Gd", "2b", 0, 0.5, 0.2699], ["Ag", "2a", 0, 0, 0.5964], ["Si", "2a", 0, 0, 0.4273], ["Si", "2b", 0, 0.5, 0.68], ["Si", "2b", 0, 0.5, 0.8412]]}}, "values": {"formation_energy_eV_per_atom": -0.641, "energy_above_hull_meV_per_atom": 0, "cohesive_energy_eV_per_atom": 4.79, "band_gap_eV": 0.0, "states_at_fermi_level_per_eV_per_atom": 0.38, "unenhanced_sommerfeld_coefficient_mJ_per_K2_per_mol_of_atoms": 0.9, "density_g_per_cm3": 6.93, "volume_Å3_per_atom": 20.24, "magnetic_order": "antiferromagnetic", "kind_of_order_is_decided_in_this_method": true, "net_moment_μB_per_formula_unit": 0.0, "dimensions_of_bonding": 3, "is_polar": true, "nearest_neighbours_Å": {"Si–Si": 2.31, "Ag–Si": 2.42, "Gd–Si": 3.09}, "neighbours": {"Gd1": "8 Si (4 at 3.10, 2 at 3.13 and 2 at 3.24 Å) and 4 Ag at 3.22 Å", "Gd2": "10 Si (4 at 3.09, 2 at 3.11 and 4 at 3.18 Å) and 2 Ag at 3.17 Å", "Ag": "3 Si (1 at 2.42 and 2 at 2.43 Å) and 6 Gd (2 at 3.17 and 4 at 3.22 Å)", "Si1": "2 Si at 2.36 Å, 1 Ag at 2.42 Å and 6 Gd (4 at 3.10 and 2 at 3.11 Å)", "Si2": "1 Si at 2.31 Å, 2 Ag at 2.43 Å and 6 Gd (4 at 3.18 and 2 at 3.24 Å)", "Si3": "3 Si (1 at 2.31 and 2 at 2.36 Å) and 6 Gd (4 at 3.09 and 2 at 3.13 Å)"}, "shortest_distances_of_other_pairs_Å": {"Gd–Gd": 3.89, "Ag–Ag": 4.0}, "lowest_mixture_of_other_formulas": [{"formula": "Gd2Ag2Si3", "space_group": "Cmcm", "share_of_atoms": 0.583, "formation_energy_eV_per_atom": -0.552, "structure_is_by_analogy": true}, {"formula": "Gd10Si17", "space_group": "Imm2", "share_of_atoms": 0.321, "formation_energy_eV_per_atom": -0.691, "structure_is_by_analogy": true}, {"formula": "GdSi", "space_group": "Cmcm", "share_of_atoms": 0.095, "formation_energy_eV_per_atom": -0.85, "structure_is_by_analogy": true}], "energy_above_that_mixture_meV_per_atom": -16}, "notes_on_the_results": {"notes": ["The GdSi in the mixture lies 12 meV per atom below a measured form, which is in space group Pnma (COD 9007791).", "The relaxed crystal is itself among the listed phases, one built by analogy with a form of Nd₂AgSi₃."]}, "run_times": {"relaxation_and_ground_state": ["The learned potential PET-OMat, first guess at the structure, which DFT may not use (6 atoms): 12 s on 4 vCPUs (AMD EPYC).", "r²SCAN single point, 5 runs (spin-polarised): from 14 s (6 atoms, 72 k-points) to 56 s (12 atoms, 144 k-points, light settings) on 4 vCPUs (Intel Xeon), summing to 2.5 min.", "r²SCAN single point, 8 runs (spin-polarised): from 15 s (12 atoms, 144 k-points, light settings) to 30 s (12 atoms, 384 k-points) on 16 vCPUs (Intel Xeon), summing to 2.9 min.", "r²SCAN relaxation, 4 runs (spin-polarised): from 11 s (6 atoms, 768 k-points, 4 steps) to 96 s (12 atoms, 384 k-points, 4 steps) on 16 vCPUs, summing to 2.9 min.", "r²SCAN single point with band energies (12 atoms, 384 k-points, bands at 190 k-points, spin-polarised): 64 s on 16 vCPUs (Intel Xeon).", "Together these used 2.0 vCPU-hours."]}}